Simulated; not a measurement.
{"formula": "FeCrF5", "space_group": "P-1", "property": "lattice thermal conductivity", "of": {"temperature_K": 300}, "method": {"name": "harmonic phonons by finite displacements in r²SCAN+U", "program": "Our DFT code for the forces and phonopy 4.13 for the interpolation, with our own scripts for the force constants and sums", "known_error": "In our tests of r²SCAN, 11 of 136 crystals with a measured structure had an imaginary mode, and in 7 crystals whose lowest mode was at 20i to 73i cm⁻¹, VASP's lay within 9 cm⁻¹ of it."}, "notes": ["Wavevectors q are in the reciprocal axes of the conventional cell.", "The remaining notes are on the crystal's structure and ground state.", "In our tests on five chlorides and bromides, the gap in r²SCAN with a U was up to 1.5 eV too narrow. We have tested no fluoride, whose gap may be several eV too narrow.", "r²SCAN+U can choose the wrong magnetic order, or give one to a crystal that really has none.", "With a U, an order of the d orbitals can distort a crystal far more than it really does."], "caution": "Some of these results are doubtful; see the notes after them.", "structure": {"cell": {"a": 5.189, "b": 5.349, "c": 7.392, "alpha": 98.69, "beta": 110.15, "gamma": 106.46}, "sites": [["Fe", "2i", 0.2485, 0.4995, 0.7466], ["Cr", "1a", 0, 0, 0], ["Cr", "1f", 0.5, 0, 0.5], ["F", "2i", 0.1392, 0.7861, 0.8544], ["F", "2i", 0.2178, 0.6739, 0.4923], ["F", "2i", 0.2569, 0.9603, 0.2343], ["F", "2i", 0.2987, 0.3234, 0.0164], ["F", "2i", 0.3128, 0.2063, 0.6038]], "relaxed_in": "r²SCAN+U (U = 2.5 eV on Fe and 1 eV on Cr)", "starting_structure": "a calculated one from the Alexandria database"}, "values": {"conductivity_W_per_m_K": null}, "ground_state": {"method": "r²SCAN+U", "program": "our DFT code", "energy_above_hull_meV_per_atom": 33, "magnetic_order": "ferrimagnetic"}, "notes_on_the_results": {"notes": ["No conductivity was calculated, since the Boltzmann equation needs every phonon to be real.", "There are imaginary modes at 1 of the 9 wavevectors that were calculated. The lowest calculated mode is 26i cm⁻¹ at q = (−1/4, 3/8, 1/8). It has 91% of its kinetic energy on F. F moves furthest. So the crystal would distort at 0 K, unless zero-point motion prevents it. Heat can make such a structure stable, which harmonic phonons can't show.", "Its d or f orbitals are ordered, and how its modes split depends on which of their states the search found.", "The remaining notes are on the crystal's structure and ground state.", "The crystal's relaxation moved far from the starting structure.", "The crystal's relaxation began in space group C2/c with 14 atoms in the primitive cell, and didn't keep that symmetry."]}, "run_times": {"this_property": ["Our DFT code, r²SCAN+U single point, 229 runs (spin-polarised): from 19 s (14 atoms, 144 k-points) to 5.9 min (112 atoms, 20 k-points) on 16 vCPUs (AMD EPYC), summing to 4.3 h.", "Our DFT code, PBEsol+U single point, 4 runs (14 atoms, spin-polarised): from 12 s (36 k-points, light settings) to 34 s (60 k-points) on 4 vCPUs (AMD EPYC), summing to 82 s.", "Our DFT code, PBEsol+U single point (14 atoms, 245 k-points, spin-polarised): 19 s on 16 vCPUs (AMD EPYC).", "Our DFT code, PBEsol+U search for the lowest filling of the orbitals, 2 runs (14 atoms, 18 k-points, spin-polarised, light settings): 10 to 45 s each on 4 vCPUs (AMD EPYC).", "Our DFT code, PBEsol+U relaxation (14 atoms, 60 k-points, spin-polarised, 10 steps): 22 s on 16 vCPUs (AMD EPYC).", "Our DFT code, PBEsol+U single point with band energies, 3 runs (14 atoms, 245 k-points, spin-polarised): from 21 s (bands at 15 k-points) to 34 s (bands at 68 k-points) on 16 vCPUs (AMD EPYC), summing to 85 s.", "Our DFT code, PBEsol+U DFPT permittivity and Born charges with their ground state (14 atoms, 96 k-points, further k-points of its own for the field's response, spin-polarised): 77 s on 16 vCPUs (AMD EPYC).", "phonopy, phonon spectrum and thermal properties from given force constants (14 atoms): 8 s on 4 vCPUs (AMD EPYC).", "phonopy, phonon density of states from given force constants (14 atoms): 3 s on 4 vCPUs (AMD EPYC).", "Together these used 70 vCPU-hours."]}}